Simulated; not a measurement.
{"formula": "Ca4InSi", "space_group": "C2/c", "property": "Bader charges", "method": {"name": "r²SCAN, with Bader's analysis of the density", "program": "our DFT code", "known_error": "In our tests on over 100 crystals, our DFT code's and VASP's mean charges of an element differed by 0.01 e in the median, and by about 0.3 e at most, in perchlorates, where our DFT code's match a calculation with all the electrons."}, "notes": ["A Bader charge is not an oxidation state: in a salt it's usually smaller, and in an alloy it also counts how the atoms share the space.", "Our own script averages the atoms' charges, and gives any maximum of the density on a bond between two like atoms of a non-metal or metalloid to those atoms.", "Electrons between the atoms, as in an electride, count as an atom's unless the density has a maximum there."], "structure": {"cell": {"a": 9.171, "b": 13.947, "c": 6.175, "beta": 109.82}, "sites": [["Ca", "8f", 0.1147, 0.1708, 0.0573], ["Ca", "8f", 0.2084, 0.4285, 0.3569], ["In", "4e", 0, 0.6339, 0.25], ["Si", "4e", 0, 0.0021, 0.25]], "relaxed_in": "r²SCAN", "starting_structure": "a calculated one from the Alexandria database"}, "values": {"mean_charges_e": {"Ca": 1.26, "In": -2.94, "Si": -2.11}, "mean_basin_volumes_Å3": {"Ca": 18.1, "In": 73.3, "Si": 40.1}}, "ground_state": {"method": "r²SCAN", "program": "our DFT code", "energy_above_hull_meV_per_atom": 56, "magnetic_order": "none"}, "run_times": {"this_property": ["Our DFT code, r²SCAN single point with Bader charges (12 atoms, 288 k-points): 15 s on 16 vCPUs (AMD EPYC)."]}}